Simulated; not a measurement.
{"formula": "SrHfO3", "space_group": "Pnma", "property": "point defect", "of": {"defect": "interstitial Hf"}, "method": {"name": "HSE06 supercell at one k-point, with the atoms relaxed from where r²SCAN left them after a search in PBEsol, and corrected for its size, with r²SCAN's changes of energy in a larger supercell of 200 atoms", "program": "VASP 6.6.1, with our DFT code for the band gap and the permittivities, and pydefect 0.10.1 for the correction", "known_error": "This sort of defect wasn't checked systematically, but donors' levels deeper than 0.1 eV were 0.3 eV from measured ones on average, and anion vacancies' 0.5 eV; those tests had no larger supercell and no relaxation in the hybrid."}, "notes": ["Charges from +4 to −4 were calculated, in a supercell of 80 atoms whose images lie 11.5 Å apart. There, at one mean-value k-point, away from Γ, VASP relaxed 54 defect structures with PBEsol, and then, with r²SCAN, the best at each charge that the defect held. A relaxation stops, often at its first step in the second functional, once it is predicted to gain under 4 meV more in the first or 8 meV in the second, and that gain is counted. One that runs out of steps may have up to 50 meV left. The size correction (after Kumagai and Oba) uses a static permittivity of 27 to 31 by axis.", "Each charge's spin was chosen at a k-point that splits degenerate levels, and in PBEsol unless another came close there, so a higher one may be the true one. Only its likeliest places were calculated, so a lower one may have been missed. Only the nearest neighbours are listed, so longer bonds may be left out.", "The remaining notes are on the crystal's structure and ground state.", "The gap in r²SCAN is typically 20 to 30% too narrow, by our tests.", "With spin–orbit coupling a gap in r²SCAN is usually too narrow, so it needn't be nearer the real one than the gap without."], "caution": "Some of these results are doubtful; see the notes after them.", "structure": {"cell": {"a": 5.798, "b": 8.164, "c": 5.768}, "sites": [["Sr", "4c", 0.0264, 0.25, 0.4943], ["Hf", "4a", 0, 0, 0], ["O", "4c", 0.4849, 0.25, 0.5694], ["O", "8d", 0.2176, 0.5365, 0.7175]], "relaxed_in": "r²SCAN", "starting_structure": "a calculated one from the Materials Project"}, "values": {"host_band_gap_eV": 5.86, "stable_charges": [4, 2, 0, -1], "further_charges_may_be_stable": true, "transition_levels": [{"charges": "+4/+2", "above_valence_band_eV": 4.29, "below_conduction_band_eV": 1.57}, {"charges": "+2/0", "above_valence_band_eV": 4.91, "below_conduction_band_eV": 0.95}, {"charges": "0/-1", "above_valence_band_eV": 5.56, "below_conduction_band_eV": 0.29}]}, "ground_state": {"method": "r²SCAN", "program": "our DFT code", "energy_above_hull_meV_per_atom": 0, "magnetic_order": "none"}, "notes_on_the_results": {"notes": ["VASP then relaxed the perfect cell and nine of the defect's structures in HSE06, on the same lattice. The perfect cell's atoms hardly moved. The valence-band top is the perfect cell's highest level, moved by r²SCAN's step from its k-point to the true top, and the gap of 5.9 eV is HSE06's by our DFT code. These values leave out spin–orbit coupling, which narrows the ground state's gap by 0.11 eV.", "With r²SCAN, VASP also relaxed the states that are stable or nearly so in a larger supercell, of 200 atoms whose images lie 15.3 Å apart, and corrected them likewise. That changed their energies by +0.21 eV at +4, +0.23 eV at +3, −0.05 eV at +2, +0.15 eV at +1, −0.16 eV at 0 and −0.25 eV at −1. HSE06 wasn't run in that cell, and its energies at those charges are given the same changes. A still larger cell might move a level by up to as much again, either way.", "Not every state passed its checks in the larger supercell: at a charge of −2, a carrier that was held in the first cell didn't stay localised there. So that cell gives no settled energy at a charge of −2. Any figure for that charge is only rough, and takes its change from the nearest states that passed, as −0.25 eV at −2.", "At so high a charge as +4 and +3, a cell of twice the volume isn't known to be more accurate than the first, so what rests on its change there is less sure.", "As the Fermi level rises through the gap, the defect's charge goes from +4 to +2, then 0, then −1. (+4/+2) lies 4.29 eV above the valence-band top and 1.57 eV below the conduction-band bottom. It takes more than one electron at once (negative U), and there the charge +3 lies 0.32 eV higher. (+2/0) lies 4.91 eV above the valence-band top and 0.95 eV below the conduction-band bottom. It takes more than one electron at once (negative U), and there the charge +1 lies 0.39 eV higher. (0/−1) lies 5.56 eV above the valence-band top and 0.29 eV below the conduction-band bottom.", "At a charge of +4, it has 6 O at 1.93 to 2.14 Å, and one Sr atom has moved 1.0 Å away from it. At a charge of +2, it has 4 O at 2.02 to 2.05 Å, and 2 Sr atoms have moved 0.8 to 0.9 Å away from it. At a charge of 0, it has 4 O at 2.15 to 2.20 Å, and 2 Sr atoms have moved 0.9 Å away from it. At a charge of −1, with one unpaired electron and 52% of the atoms' spin on one Hf, it has 4 O at 2.15 to 2.31 Å, and 2 Sr atoms have moved 0.8 Å away from it.", "In HSE06 some of the charge is in a band at a charge of −4, so that state is left out.", "The defect's own relaxation in HSE06 gained 0.02 eV at +4, 0.01 eV at +3, 0.02 eV at +2, 0.02 eV at +1, 0.02 eV at 0, 0.02 eV at −1, 0.02 eV at −2 and 0.03 eV at −3.", "No figures are given for its capture of a hole at a charge of +2, since the larger supercell changed the energies of the two charges very unequally, but the atoms' relaxation between them was calculated only in the smaller one.", "At a charge of +4 at least one starting structure didn't settle, or rearranged the whole cell, and is left out. Where Hf has a partly filled d or f shell, its levels are less sure, since its starting structures and spins come from semilocal functionals, and a hybrid too can misplace such a shell.", "In r²SCAN another spin lay about as low at a charge of +2. The hybrid may not have been run with that spin, so such a charge may be more stable than it seems here.", "HSE06 often makes so wide a gap too narrow, by a few tenths of an eV or, in the widest, by over 2 eV, so levels may lie further from one edge or both than is given, and one just inside the true gap may be missed."]}, "run_times": {"this_property": ["Our DFT code, r²SCAN single point (20 atoms, 36 k-points): 7 s on 4 vCPUs (AMD EPYC 9R45).", "Our DFT code, HSE06 single point with band energies (20 atoms, 24 k-points, bands at 5 k-points): 2.0 min on 16 vCPUs (AMD EPYC).", "Our DFT code, r²SCAN single point with band energies (20 atoms, 64 k-points, bands at 4 k-points): 17 s on 4 vCPUs (AMD EPYC).", "Our DFT code, r²SCAN DFPT Γ-point phonons, permittivity and Born charges with their ground state (20 atoms, 36 k-points, further k-points of its own for the field's response): 66 s on 16 vCPUs (AMD EPYC).", "pydefect, finite-size charge corrections, 72 runs: 2 to 4 s each on 4 vCPUs, summing to 3.2 min.", "Its runs, timed or not, include those on the perfect crystal, and the semilocal search for the defect's structures."]}}